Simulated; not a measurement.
{"formula": "Ca2EuSbBr3", "space_group": "P4/mmm", "property": "altermagnetism and spin splitting", "method": {"name": "r²SCAN+rVV10", "program": "dft", "known_error": "Its classing of a given order agreed with a second analysis for all 137 antiferromagnets in our tests, so it is as sure as the calculated order and structure."}, "notes": ["The values leave out spin–orbit coupling.", "The remaining notes are on the crystal's structure and ground state.", "r²SCAN can make the volume of a compound of divalent Eu 5% too small.", "r²SCAN puts europium's filled 4f states too high, so the real gap may be much wider than r²SCAN's.", "The ground state's two gaps alone don't show whether spin–orbit coupling has inverted the bands.", "With spin–orbit coupling a gap in r²SCAN+rVV10 is usually too narrow, unless the bands are inverted, so it needn't be nearer the real one than the gap without.", "r²SCAN+rVV10 can choose the wrong magnetic order, or give one to a crystal that really has none."], "structure": {"cell": {"a": 6.101, "c": 6.229}, "sites": [["Ca", "2e", 0, 0.5, 0.5], ["Eu", "1a", 0, 0, 0], ["Sb", "1b", 0, 0, 0.5], ["Br", "1d", 0.5, 0.5, 0.5], ["Br", "2f", 0, 0.5, 0]], "relaxed_in": "r²SCAN+rVV10", "starting_structure": "a calculated one from the Open Quantum Materials Database"}, "values": {"is_altermagnet": false, "largest_spin_moment_within_a_sphere_μB": 6.88}, "ground_state": {"method": "r²SCAN+rVV10", "program": "dft", "energy_above_hull_meV_per_atom": 21, "magnetic_order": "antiferromagnetic"}, "notes_on_the_results": {"notes": ["In the calculated order, spins are parallel out to 6.10 Å, and opposed in all of the Eu–Eu pairs at 6.23 Å and in none at 8.63 Å. The real crystal's pattern can be another.", "It isn't an altermagnet, since a translation takes one spin's atoms to the other's, which makes the two spins' bands the same at every k-point. None of the orders that were searched is one."]}}